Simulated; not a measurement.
{"formula": "Cd2(BO3)F", "space_group": "Pnma", "property": "refractive index and optical absorption", "method": {"name": "r²SCAN by independent particles, moved to HSE06's gap, without excitons, local fields, phonons or spin–orbit coupling", "program": "dft", "known_error": "In our tests on 54 crystals with direct gaps over 1.2 eV, it missed the refractive index measured below the gap by 3% on average, while Abbe numbers were about a quarter too high, and absorption near the edge was often only half the measured."}, "notes": ["The onsets share the error of HSE06's gap. In our tests on 31 oxides and halides of Zn, Cd, Ga, In, Ge, Sn or Sb, HSE06's gap was nearly always narrower than the measured one, by 0.55 eV on average.", "The remaining notes are on the crystal's structure and ground state.", "The gap of an oxide of Zn, Cd, In or tetravalent Sn in r²SCAN is often half the real one."], "structure": {"cell": {"a": 10.162, "b": 3.485, "c": 9.778}, "sites": [["Cd", "4c", 0.0855, 0.25, 0.1739], ["Cd", "4c", 0.1371, 0.25, 0.582], ["B", "4c", 0.1882, 0.25, 0.8689], ["O", "4c", 0.0549, 0.25, 0.8433], ["O", "4c", 0.2343, 0.25, 0.0025], ["O", "4c", 0.2749, 0.25, 0.7597], ["F", "4c", 0.0074, 0.25, 0.3932]], "relaxed_in": "r²SCAN", "starting_structure": "a guess, made by putting other elements into another crystal's structure, and relaxing or resizing it with learned potentials"}, "values": {"refractive_index_at_long_wavelengths": 1.75, "electronic_permittivity": 3.06, "refractive_index_at_589_nm": 1.77, "refractive_index_at_589_nm_by_polarisation": {"along a": 1.8, "along b": 1.74, "along c": 1.79}, "birefringence_at_long_wavelengths": 0.056, "birefringence_at_589_nm": 0.062, "abbe_number": 45, "onset_of_direct_absorption_at_1_per_μm_eV": 4.57, "onset_above_band_gap_eV": 1.07, "onset_of_direct_absorption_at_10_per_μm_eV": 5.74, "direct_absorption_at_589_nm_per_μm": 0, "efficiency_of_an_ideal_solar_cell_0.5_μm_thick_by_direct_absorption_percent": 0.0}, "ground_state": {"method": "r²SCAN", "program": "dft", "energy_above_hull_meV_per_atom": 0, "magnetic_order": "none"}, "notes_on_the_results": {"notes": ["Every transition is moved up by 1.19 eV, which makes the least direct gap 3.50 eV, as in HSE06. That is also its band gap.", "The transition across r²SCAN's least direct gap, at Γ, is forbidden or nearly so: its Kane energy 2|p|²/m is under 0.01 eV. The first transition at that point whose mean Kane energy is 1 eV or more lies 1.55 eV higher.", "Direct absorption that is under 1 per μm, but can still matter in a thick piece, begins at the least direct gap of 3.50 eV.", "Some polarisation reaches 1 per μm at 4.08 eV, and at 5.36 eV all of them do, a spread of 1.29 eV. By axis, it is first reached at 4.99 eV along a, 5.36 eV along b and 4.08 eV along c."]}, "run_times": {"this_property": ["HSE06 single point (28 atoms, 32 k-points): 65 s on 16 vCPUs (Intel Xeon).", "r²SCAN single point with independent-particle optics (28 atoms, 48 k-points, 214 bands, k·p interpolation between the k-points): 4.0 min on 4 vCPUs (Intel Xeon).", "r²SCAN single point with independent-particle optics (28 atoms, 48 k-points, 1 k-point for the optics, 39 empty bands): 79 s on 4 vCPUs (Intel Xeon).", "Together these used 38 vCPU-minutes."]}}